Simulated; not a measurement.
{"formula": "Ti2Nb6Rh", "space_group": "C2/m", "property": "plasma frequency and Fermi velocity", "method": {"name": "r²SCAN", "program": "The DFT code and BoltzTraP2 26.3.1", "known_error": "In our tests on 28 metals, its plasma frequencies missed the measured ones by 13% in the median and were mostly too high, most of all in the magnets Fe and FeSn, at 1.7 and 2.6 times the measured."}, "notes": ["BoltzTraP2 interpolated the bands from 7774 irreducible k-points. The sums over the Fermi surface are at 300 K, without spin–orbit coupling. The plasma frequency is Drude's, unscreened. All electrons are taken to have one mean free path λ, which isn't calculated. Correlations that make electrons heavier are left out."], "values": {"plasma_frequency_eV": 4.07, "rms_fermi_velocity_1e5_m_per_s": 3.04, "resistivity_times_mean_free_path_1e-16_ohm_m2": 9.92, "lowest_plasma_frequency_eV": 3.82, "highest_plasma_frequency_eV": 4.39, "resistivity_times_mean_free_path_along_best_axis_1e-16_ohm_m2": 8.79, "resistivity_times_mean_free_path_along_worst_axis_1e-16_ohm_m2": 11.5}, "structure": {"cell": {"a": 13.492, "b": 4.686, "c": 5.324, "beta": 113.47}, "sites": [["Ti", "4i", 0.1085, 0, 0.5342], ["Nb", "4i", 0.2236, 0, 0.117], ["Nb", "4i", 0.3344, 0, 0.6663], ["Nb", "4i", 0.4472, 0, 0.2259], ["Rh", "2a", 0, 0, 0]], "relaxed_in": "r²SCAN", "starting_structure": "a calculated one from the Alexandria database"}, "ground_state": {"method": "r²SCAN", "program": "dft", "energy_above_hull_meV_per_atom": 73, "magnetic_order": "none"}, "notes_on_the_results": {"notes": ["The plasma frequency is 4.39 eV at 29° from the normal to the bc plane, 3.99 along b and 3.82 at 20° from [10−1], with a root mean square of 4.07. On their own k-mesh, these sums have 1.18 states per eV and atom at the Fermi level.", "The resistivity times λ is 8.79 × 10⁻¹⁶ Ω m² at 19° from the normal to the bc plane, 9.81 along b and 11.5 at 19° from c, with a harmonic mean of 9.92."]}, "run_times": {"this_property": ["r²SCAN single point with band energies, 15 runs (9 atoms, 320 k-points): from 11 s (bands at 138 k-points) to 34 s (bands at 1,296 k-points) on 16 vCPUs (AMD EPYC), summing to 5.8 min.", "BoltzTraP2, band interpolation and Boltzmann transport, 4 runs (9 atoms, 8 bands): from 3 s (138 irreducible k-points) to 36 s (2,806 irreducible k-points) on 4 vCPUs (Intel Xeon), summing to 50 s.", "BoltzTraP2, band interpolation and Boltzmann transport (9 atoms, 8 bands, 7,774 irreducible k-points): 2.5 min on 32 vCPUs (Intel Xeon).", "Together these used 2.9 vCPU-hours."]}}